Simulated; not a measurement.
{"formula": "YInTeSe", "space_group": "R3m", "property": "effective masses", "method": {"name": "r²SCAN+rVV10 without spin–orbit coupling or phonons, as the bare bands' conductivity masses, averaged over each edge's carriers at 300 K", "program": "The DFT code and BoltzTraP2 26.3.1", "known_error": "In our tests against HSE06 with spin–orbit coupling, r²SCAN's mean masses were 8% off for the electrons of 12 semiconductors and 13% off for the holes of nine, which were mostly too light."}, "notes": ["A carrier's mass is the harmonic mean over directions.", "The distance to the next band is the least at one k-point, among the states within 0.1 eV of the edge.", "Spin–orbit coupling on its heavy atoms can change the masses markedly.", "Coordinates of k are in the reciprocal axes of the conventional cell.", "The remaining notes are on the crystal's structure and ground state.", "Without spin–orbit coupling, a narrow gap in r²SCAN+rVV10 of a compound of Sb, Te, Hg or Tl can be too wide as well as too narrow."], "values": {"electron_mass_mₑ": 0.7, "electron_masses_by_direction_mₑ": {"in the ab plane": 0.82, "along c": 0.54}, "electron_density_of_states_mass_mₑ": 1.9, "effective_density_of_conduction_states_at_300_K_per_cm3": 6.6e+19, "conduction_bottom_at": "zone-boundary point k = (0, 0.5, 1)", "distance_to_the_next_conduction_band_eV": 0.59, "hole_mass_mₑ": 0.24, "hole_masses_by_direction_mₑ": {"in the ab plane": 0.35, "along c": 0.15}, "hole_density_of_states_mass_mₑ": 0.25, "effective_density_of_valence_states_at_300_K_per_cm3": 3.2e+18, "valence_top_at": "zone-boundary point k = (0, 0, 1.5)", "distance_to_the_next_valence_band_eV": 1.1}, "structure": {"cell": {"a": 4.239, "c": 23.971}, "sites": [["Y", "3a", 0, 0, 0], ["In", "3a", 0, 0, 0.1639], ["Te", "3a", 0, 0, 0.5862], ["Se", "3a", 0, 0, 0.3932]], "relaxed_in": "r²SCAN+rVV10", "starting_structure": "a calculated one from the Alexandria database"}, "ground_state": {"method": "r²SCAN+rVV10", "program": "dft", "energy_above_hull_meV_per_atom": 79, "magnetic_order": "none"}, "run_times": {"this_property": ["r²SCAN+rVV10 single point with band energies, 4 runs (4 atoms, 242 k-points): from 10 s (bands at 50 k-points) to 25 s (bands at 257 k-points) on 4 vCPUs (AMD EPYC), summing to 81 s.", "r²SCAN+rVV10 single point with band energies, 2 runs (4 atoms, 242 k-points, bands at 320 k-points): 10 to 13 s each on 16 vCPUs (AMD EPYC).", "BoltzTraP2, band interpolation and Boltzmann transport (4 atoms, 3 bands, 716 irreducible k-points): 30 s on 4 vCPUs (AMD EPYC).", "Together these used 14 vCPU-minutes."]}}